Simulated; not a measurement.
{"formula": "CuAl", "space_group": "C2/m", "property": "electric field gradients and quadrupole couplings", "method": {"name": "r²SCAN", "program": "dft", "known_error": "In our tests on 74 crystals, 83 quadrupole couplings of various elements lay typically 10% from the measured ones, and within 25% four times in five, though small ones can be far off."}, "notes": ["The gradients are for atoms at rest. Vzz is the tensor's principal value of largest size. A coupling is the size of eQVzz/h, for the isotope's tabulated quadrupole moment Q (Stone, IAEA, INDC(NDS)-0833, 2021). A site's number counts its element's sites in the structure's order."], "caution": "Some of these results are doubtful; see the notes after them.", "values": {"sites": {"Cu1": {"Vzz_1e21_V_per_m2": -2.55, "asymmetry": 0.46, "Vzz_axis": "at 55° to its shortest bond (to Al)", "isotope": "63Cu", "quadrupole_coupling_size_MHz": 13.6, "highest_NQR_line_MHz": 7.01}, "Cu2": {"Vzz_1e21_V_per_m2": 1.73, "asymmetry": 0.81, "Vzz_axis": "along a", "isotope": "63Cu", "quadrupole_coupling_size_MHz": 9.21, "highest_NQR_line_MHz": 5.08}, "Cu3": {"Vzz_1e21_V_per_m2": -0.82, "asymmetry": 0.6, "Vzz_axis": "along its bonds to Al and Cu", "isotope": "63Cu", "quadrupole_coupling_size_MHz": 4.39, "highest_NQR_line_MHz": 2.32}, "Al1": {"Vzz_1e21_V_per_m2": 2.49, "asymmetry": 0.95, "isotope": "27Al", "quadrupole_coupling_size_MHz": 8.84, "highest_NQR_line_MHz": 2.36}, "Al2": {"Vzz_1e21_V_per_m2": -1.77, "asymmetry": 0.36, "isotope": "27Al", "quadrupole_coupling_size_MHz": 6.29, "highest_NQR_line_MHz": 1.84}, "Al3": {"Vzz_1e21_V_per_m2": -2.25, "asymmetry": 0.67, "isotope": "27Al", "quadrupole_coupling_size_MHz": 7.97, "highest_NQR_line_MHz": 2.23}}}, "structure": {"cell": {"a": 11.996, "b": 4.06, "c": 6.862, "beta": 124.99}, "sites": [["Cu", "2a", 0, 0, 0], ["Cu", "4i", 0.1085, 0, 0.4454], ["Cu", "4i", 0.2578, 0, 0.2753], ["Al", "2d", 0, 0.5, 0.5], ["Al", "4i", 0.1557, 0, 0.8499], ["Al", "4i", 0.3771, 0, 0.7584]], "relaxed_in": "r²SCAN", "starting_structure": "a measured one from the Crystallography Open Database"}, "ground_state": {"method": "r²SCAN", "program": "dft", "energy_above_hull_meV_per_atom": 0, "magnetic_order": "none"}, "notes_on_the_results": {"notes": ["At Cu3, a coarser mesh of k-points changes the gradient by 9%.", "By Löwdin's projections, Cu1's d orbitals hold 9.71 electrons, and dxy + dx²−y² − (dxz + dyz)/2 − dz² is 0.00, with z along the axis of Vzz; Cu2's d orbitals hold 9.71 electrons, and dxy + dx²−y² − (dxz + dyz)/2 − dz² is −0.02, with z along the axis of Vzz; Cu3's d orbitals hold 9.70 electrons, and dxy + dx²−y² − (dxz + dyz)/2 − dz² is +0.01, with z along the axis of Vzz. These counts move charge from anions to cations, so they compare only between sites with like neighbours, and to about 0.03 electron. A positive imbalance makes Vzz more positive, but uneven p orbitals, which aren't counted, often outweigh it.", "At Al1, Al2 and Al3, a coarser mesh of k-points may change the gradient by up to a quarter, or by 0.04 × 10²¹ V/m² where it is small.", "Where the asymmetry is near 1, Vzz's sign and axis say little."]}, "run_times": {"this_property": ["r²SCAN single point with electric field gradients, 2 runs (10 atoms): 14 s (1,536 k-points) and 45 s (2,880 k-points) on 16 vCPUs (AMD EPYC).", "r²SCAN single point (10 atoms, 672 k-points): 17 s on 16 vCPUs (Intel Xeon).", "Together these used 20 vCPU-minutes."]}}